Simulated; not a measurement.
{"formula": "AgHf4N3", "space_group": "R-3m", "property": "band gap", "method": {"name": "HSE06, without phonons or spin–orbit coupling, but for the values that name the coupling", "program": "dft", "known_error": "In our tests HSE06 closed several narrow gaps, of up to 0.3 eV, and an optical one of 0.75 eV. A zero can also be false where the real crystal has a lower symmetry."}, "notes": ["The calculation keeps the crystal's symmetry, so it could miss a gap that needs orbitals or charges to order, or atoms to pair."], "values": {"band_gap_eV": 0.0, "band_gap_with_spin_orbit_eV": 0.0}, "structure": {"cell": {"a": 3.203, "c": 37.303}, "sites": [["Ag", "3a", 0, 0, 0], ["Hf", "6c", 0, 0, 0.1304], ["Hf", "6c", 0, 0, 0.3961], ["N", "3b", 0, 0, 0.5], ["N", "6c", 0, 0, 0.236]], "relaxed_in": "r²SCAN", "starting_structure": "a calculated one, made by putting other elements into a structure from the Materials Project or the Crystallography Open Database and relaxing it with the learned potential PET-OMat"}, "ground_state": {"method": "r²SCAN", "program": "dft", "energy_above_hull_meV_per_atom": 70, "band_gap_eV": 0.0, "band_gap_with_spin_orbit_eV": 0.0, "magnetic_order": "none"}, "notes_on_the_results": {"notes": ["When HSE06 is made self-consistent with spin–orbit coupling, any gap is still under 0.05 eV."]}, "run_times": {"this_property": ["HSE06 single point with band energies (8 atoms, 169 k-points, bands at 10 k-points): 2.7 min on 16 vCPUs (AMD EPYC).", "HSE06 single point (8 atoms, 169 k-points): 31 s on 16 vCPUs (AMD EPYC).", "HSE06+SOC single point with band energies (8 atoms, 169 k-points, bands at 2 k-points): 3.8 min on 32 vCPUs (AMD EPYC).", "Together these used 2.9 vCPU-hours."]}}